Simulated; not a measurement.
{"formula": "Ba3GeAs", "space_group": "P2_1/m", "property": "electric field gradients and quadrupole couplings", "method": {"name": "r²SCAN+rVV10", "program": "dft", "known_error": "In our tests on 74 crystals, none a known magnet or with a U, 83 quadrupole couplings lay typically 10% from the measured ones, but small ones can be far off, and in four salts with nearly degenerate d orbitals Fe's Mössbauer splittings were mostly 1.6 to 3 times too large."}, "notes": ["The gradients are for atoms at rest. Vzz is the tensor's principal value of largest size. A coupling is the size of eQVzz/h, for the isotope's tabulated quadrupole moment Q (Stone, IAEA, INDC(NDS)-0833, 2021). A site's number counts its element's sites in the structure's order."], "caution": "Some of these results are doubtful; see the notes after them.", "values": {"sites": {"Ba1": {"Vzz_1e21_V_per_m2": -3.57, "asymmetry": 0.13, "isotope": "137Ba", "quadrupole_coupling_size_MHz": 20.4, "highest_NQR_line_MHz": 10.2}, "Ba2": {"Vzz_1e21_V_per_m2": 2.52, "asymmetry": 0.79, "isotope": "137Ba", "quadrupole_coupling_size_MHz": 14.4, "highest_NQR_line_MHz": 7.89}, "Ba3": {"Vzz_1e21_V_per_m2": 4.88, "asymmetry": 0.17, "isotope": "137Ba", "quadrupole_coupling_size_MHz": 27.9, "highest_NQR_line_MHz": 14.0}, "Ge": {"Vzz_1e21_V_per_m2": -15.5, "asymmetry": 0.75, "isotope": "73Ge", "quadrupole_coupling_size_MHz": 73.3, "highest_NQR_line_MHz": 11.6}, "As": {"Vzz_1e21_V_per_m2": 0.81, "asymmetry": 0.87, "Vzz_axis": "towards a neighbouring Ba", "isotope": "75As", "quadrupole_coupling_size_MHz": 6.11, "highest_NQR_line_MHz": 3.42}}}, "structure": {"cell": {"a": 9.122, "b": 4.685, "c": 9.234, "beta": 93.3}, "sites": [["Ba", "2e", 0.0871, 0.25, 0.2119], ["Ba", "2e", 0.347, 0.25, 0.8729], ["Ba", "2e", 0.6814, 0.25, 0.531], ["Ge", "2e", 0.0556, 0.25, 0.5658], ["As", "2e", 0.4478, 0.25, 0.2395]], "relaxed_in": "r²SCAN+rVV10", "starting_structure": "a calculated one from the Alexandria database"}, "ground_state": {"method": "r²SCAN+rVV10", "program": "dft", "energy_above_hull_meV_per_atom": 93, "magnetic_order": "ferromagnetic", "kind_of_order_is_decided_in_this_method": false}, "notes_on_the_results": {"notes": ["The run for the nuclei lost most of the crystal's weak moments, so its values aren't those of the magnetic state.", "By Löwdin's projections, As's p orbital along the axis of Vzz holds 1.34 electrons, and the two across it 1.34 each on average. These counts move charge from anions to cations, so they compare only between sites with like neighbours, and to about 0.03 electron. In our tests an imbalance of under 0.2 electron followed the gradient poorly.", "At Ba1, Ba2, Ba3 and Ge, a coarser mesh of k-points may change the gradient by up to a quarter, or by 0.04 × 10²¹ V/m² where it is small.", "Where the asymmetry is near 1, Vzz's sign and axis say little.", "The remaining notes are on the crystal's structure and ground state.", "The magnetic order is undecided, since a rougher run with opposed spins, which are slight within the atomic spheres, ended near or below parallel spins and wasn't followed up. DFT often gives a metal weak moments that the real one lacks, so this one's may not be real."]}, "run_times": {"this_property": ["r²SCAN+rVV10 single point with electric field gradients, 2 runs (10 atoms, spin-polarised): 3.5 min (450 k-points) and 6.0 min (1,080 k-points) on 16 vCPUs (AMD EPYC).", "r²SCAN+rVV10 single point, 2 runs (10 atoms, 224 k-points, spin-polarised): 81 s to 2.5 min each on 16 vCPUs (AMD EPYC).", "Together these used 3.6 vCPU-hours."]}}